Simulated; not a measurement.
{"formula": "CsK2PdO2", "space_group": "Pnnm", "property": "orbital make-up of the electronic states", "method": {"name": "r²SCAN+rVV10, with Löwdin's projections of the states", "program": "our DFT code", "known_error": "In our tests on 61 crystals, our DFT code and VASP agreed within 0.05 eV on a centre and 1 point on a share nine times in ten, but another choice of orbitals often changes a share by 10 to 60% of itself, and typically moves a centre by 0.1 eV, or by 0.3 for an early metal's d and 0.7 for a metal's p."}, "notes": ["Our DFT code projects the states on free atoms' orbitals, made orthogonal by Löwdin's method, and our own script averages over energy, so counts and shares are approximate.", "A shell's centre is the mean energy of the middle 80% of its filled states, over all its element's atoms, and its marks are the means around their 10% and 90% points. Its count includes its share of the bonds, so a formally empty shell has one too.", "What a shell has below the lowest energy that is counted, as in the 2s bands of N, O and F, is left out, so its count can be short.", "Energies are from the valence-band top, and states are counted down to −12 eV, or −17 for Cs 5p and K 3p. A shell may have gaps between its marks, so its centre is a mean and needn't be a level. Weight in a distant band can pull a mark far out, and the centre too.", "The shares of the highest filled and the lowest empty state are means over any states that are degenerate with them. Those within 0.3 eV can differ, since a flatter band nearby can outweigh that state.", "The rest of the states lies in shells that aren't named, such as most elements' outer s, or in no orbital, as between the atoms. Most metals' empty p shells aren't projected on, so their neighbours' counts and shares take in part of that weight.", "The empty d shell of Cs isn't projected on, so the other atoms' shares take in part of that weight.", "These states are calculated without spin–orbit coupling, which would split Cs 5p.", "The remaining notes are on the crystal's structure and ground state.", "Without a U, the gap in r²SCAN+rVV10 of a compound with moments on an open d shell can be several times too narrow.", "r²SCAN+rVV10 can choose the wrong magnetic order, or give one to a crystal that really has none."], "caution": "The crystal's structure or ground state is in some doubt; see the notes after the results.", "values": {"filled_shells": {"Cs 5p": {"electrons_per_atom": 5.9, "centre_eV": -9.42, "lower_mark_eV": -9.6, "upper_mark_eV": -9.2}, "K 3p": {"electrons_per_atom": 5.9, "centre_eV": -14.06, "lower_mark_eV": -14.2, "upper_mark_eV": -13.9}, "Pd 4d": {"electrons_per_atom": 8.8, "centre_eV": -2.43, "lower_mark_eV": -4.5, "upper_mark_eV": -0.6}, "O 2p": {"electrons_per_atom": 5.1, "centre_eV": -2.66, "lower_mark_eV": -4.7, "upper_mark_eV": -0.7}}, "shares_within_0.3_eV_of_the_valence_band_top_percent": {"O 2p": 49, "Pd 4d": 46, "the rest": 5}, "shares_within_0.3_eV_of_the_conduction_band_bottom_percent": {"Pd 4d": 47, "O 2p": 46, "the rest": 7}, "shares_of_the_highest_filled_state_percent": {"O 2p": 51, "Pd 4d": 45, "the rest": 4}, "shares_of_the_lowest_empty_state_percent": {"Pd 4d": 49, "O 2p": 43, "the rest": 8}}, "structure": {"cell": {"a": 6.012, "b": 10.282, "c": 4.599}, "sites": [["Cs", "2a", 0, 0, 0], ["K", "4g", 0.4197, 0.2279, 0], ["Pd", "2c", 0, 0.5, 0], ["O", "4g", 0.2267, 0.6343, 0]], "relaxed_in": "r²SCAN+rVV10", "starting_structure": "a calculated one from the Alexandria database"}, "ground_state": {"method": "r²SCAN+rVV10", "program": "our DFT code", "energy_above_hull_meV_per_atom": 60, "magnetic_order": "antiferromagnetic", "kind_of_order_is_decided_in_this_method": false}, "notes_on_the_results": {"notes": ["The highest energy at which Cs 5p holds most of the states is −9.12 eV, and the next band begins 4.05 eV above that. The highest energy at which K 3p holds most of the states is −13.82 eV, and the next band begins 4.15 eV above that.", "The remaining notes are on the crystal's structure and ground state.", "The magnetic order is undecided, since the lowest states are too close to rank with confidence.", "The gap depends on the order: in r²SCAN+rVV10 and on the same k-points, another state, with a net moment of 1.0 μB per formula unit, has a gap that is 0.07 eV narrower."]}, "run_times": {"this_property": ["Our DFT code, r²SCAN+rVV10 single point with density of states (24 atoms, 48 k-points, 384-point k-mesh for the density of states, spin-polarised): 59 s on 16 vCPUs (AMD EPYC)."]}}